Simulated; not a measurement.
{"formula": "CaRuIrSi2", "space_group": "I-4m2", "property": "orbital make-up of the electronic states", "method": {"name": "r²SCAN, with Löwdin's projections of the states", "program": "our DFT code", "known_error": "In our tests on 61 crystals, our DFT code and VASP agreed within 0.05 eV on a centre and 1 point on a share nine times in ten, but another choice of orbitals often changes a share by 10 to 60% of itself, and typically moves a centre by 0.1 eV, or by 0.3 for an early metal's d and 0.7 for a metal's p."}, "notes": ["Our DFT code projects the states on free atoms' orbitals, made orthogonal by Löwdin's method, and our own script averages over energy, so counts and shares are approximate.", "A shell's centre is the mean energy of the middle 80% of its filled states, over all its element's atoms, and its marks are the means around their 10% and 90% points. Its count includes its share of the bonds, so a formally empty shell has one too.", "Energies are from the Fermi level, and states are counted down to −12 eV, or −17 for Si 3p. A shell may have gaps between its marks, so its centre is a mean and needn't be a level. Weight in a distant band can pull a mark far out, and the centre too.", "Densities of states are of both spins, and are converged to about 5%, except beside narrow peaks and in dips. Those at the Fermi level are averaged over about 0.1 eV, so beside a steep edge they take in its tail.", "The rest of the states lies in shells that aren't named, such as most elements' outer s, or in no orbital, as between the atoms. Most metals' empty p shells aren't projected on, so their neighbours' counts and shares take in part of that weight.", "The empty d shell of Ca is projected on for the shares, and not for the counts.", "The d shell of Ca is wide enough to take in part of the neighbours' states, so its weight at the Fermi level can be too high.", "These states are calculated without spin–orbit coupling, which would split Ir 5d."], "structure": {"cell": {"a": 4.146, "c": 9.757}, "sites": [["Ca", "2a", 0, 0, 0], ["Ru", "2c", 0, 0.5, 0.25], ["Ir", "2d", 0, 0.5, 0.75], ["Si", "4e", 0, 0, 0.3683]], "relaxed_in": "r²SCAN", "starting_structure": "a calculated one from the Open Quantum Materials Database"}, "values": {"filled_shells": {"Ru 4d": {"electrons_per_atom": 7.7, "centre_eV": -2.53, "lower_mark_eV": -5.4, "upper_mark_eV": -0.9}, "Ir 5d": {"electrons_per_atom": 8.2, "centre_eV": -3.38, "lower_mark_eV": -5.7, "upper_mark_eV": -1.3}, "Si 3p": {"electrons_per_atom": 2.9, "centre_eV": -3.85, "lower_mark_eV": -6.4, "upper_mark_eV": -1.3}}, "states_at_the_fermi_level_per_eV_per_atom": 0.49, "mean_states_per_eV_per_atom_in_ranges_from_the_fermi_level": {"−1.5 to 0 eV": 0.55, "−0.3 to 0 eV": 0.49, "0 to 0.3 eV": 0.36, "0 to 1.5 eV": 0.32}, "shares_at_the_fermi_level_percent": {"Ru 4d": 29, "Si 3p": 21, "Ca 3d": 19, "Ir 5d": 13, "the rest": 17}, "states_at_the_fermi_level_per_eV_per_atom_of_its_element": {"Ca 3d": 0.47, "Ru 4d": 0.71, "Ir 5d": 0.33, "Si 3p": 0.26}}, "ground_state": {"method": "r²SCAN", "program": "our DFT code", "energy_above_hull_meV_per_atom": 0, "magnetic_order": "none"}, "notes_on_the_results": {"notes": ["Within 1.5 eV of the Fermi level the density of states, per eV and atom and averaged over about 0.1 eV, is highest (1.05) at −1.20 eV. Within 1.5 eV of the Fermi level it is lowest (0.24) at −0.55 eV."]}, "run_times": {"this_property": ["Our DFT code, r²SCAN single point with density of states, 2 runs (5 atoms, 9×9×9 k-mesh, 17×17×17 k-mesh for the density of states): 54 to 55 s each on 4 vCPUs (AMD EPYC).", "Of these, the runs added for the analysis of the shells (methods run: r²SCAN) used 3.7 vCPU-minutes.", "Of these, the runs added for the analysis of the Fermi level (methods run: r²SCAN) used 3.6 vCPU-minutes.", "A calculation may also rest on runs that weren't added for it."]}}